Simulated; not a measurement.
{"formula": "YCuAl2", "space_group": "R-3m", "property": "Bader charges", "method": {"name": "r²SCAN, with Bader's analysis of the density", "program": "our DFT code", "known_error": "In our tests on over 100 crystals, our DFT code's and VASP's mean charges of an element differed by 0.01 e in the median, and by about 0.3 e at most, in perchlorates, where our DFT code's match a calculation with all the electrons."}, "notes": ["Sites are numbered by element in the order of the structure's list, and are given only where an element's atoms differ by 0.05 e or more.", "A Bader charge is not an oxidation state: in a salt it's usually smaller, and in an alloy it also counts how the atoms share the space.", "Our own script averages the atoms' charges, and gives any maximum of the density on a bond between two like atoms of a non-metal or metalloid to those atoms.", "Electrons between the atoms, as in an electride, count as an atom's unless the density has a maximum there."], "values": {"mean_charges_e": {"Y": 1.5, "Cu": -1.6, "Al": 0.05}, "charges_of_unlike_sites_e": {"Y1": 1.64, "Y2": 1.43, "Cu1": -1.27, "Cu2": -1.77}, "mean_basin_volumes_Å3": {"Y": 16.5, "Cu": 21.4, "Al": 16.9}}, "structure": {"cell": {"a": 5.445, "c": 25.109}, "sites": [["Y", "3a", 0, 0, 0], ["Y", "6c", 0, 0, 0.1423], ["Cu", "3b", 0, 0, 0.5], ["Cu", "6c", 0, 0, 0.3346], ["Al", "18h", 0.166, 0.834, 0.253]], "relaxed_in": "r²SCAN", "starting_structure": "a calculated one from the Alexandria database"}, "ground_state": {"method": "r²SCAN", "program": "our DFT code", "energy_above_hull_meV_per_atom": 18, "magnetic_order": "none"}, "run_times": {"this_property": ["Our DFT code, r²SCAN single point with Bader charges (12 atoms, 500 k-points): 52 s on 4 vCPUs (Intel Xeon)."]}}